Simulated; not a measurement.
{"formula": "La2AgIn", "space_group": "Fm-3m", "property": "orbital make-up of the electronic states", "method": {"name": "r²SCAN, with Löwdin's projections of the states", "program": "our DFT code", "known_error": "In our tests on 61 crystals, our DFT code and VASP agreed within 0.05 eV on a centre and 1 point on a share nine times in ten, but another choice of orbitals often changes a share by 10 to 60% of itself, and typically moves a centre by 0.1 eV, or by 0.3 for an early metal's d and 0.7 for a metal's p."}, "notes": ["Our DFT code projects the states on free atoms' orbitals, made orthogonal by Löwdin's method, and our own script averages over energy, so counts and shares are approximate.", "A shell's centre is the mean energy of the middle 80% of its filled states, over all its element's atoms, and its marks are the means around their 10% and 90% points. Its count includes its share of the bonds, so a formally empty shell has one too.", "Energies are from the Fermi level, and states are counted down to −12 eV, or −17 for La 5d, In 5s and In 5p. A shell may have gaps between its marks, so its centre is a mean and needn't be a level. Weight in a distant band can pull a mark far out, and the centre too.", "Densities of states are of both spins, and are converged to about 5%, except beside narrow peaks and in dips. Those at the Fermi level are averaged over about 0.1 eV, so beside a steep edge they take in its tail.", "The rest of the states lies in shells that aren't named, such as most elements' outer s, or in no orbital, as between the atoms. Most metals' empty p shells aren't projected on, so their neighbours' counts and shares take in part of that weight.", "The d shell of La is wide enough to take in part of the neighbours' states, so its weight in the filled states and at the Fermi level can be too high.", "The f shell of La is empty in the free atom, so its count is mixed in from other states, and its weight in the filled states and at the Fermi level depends much on the projection.", "These states are calculated without spin–orbit coupling, which would split In 5p."], "caution": "The crystal's structure or ground state is in some doubt; see the notes after the results.", "structure": {"cell": {"a": 7.815}, "sites": [["La", "8c", 0.25, 0.25, 0.25], ["Ag", "4a", 0, 0, 0], ["In", "4b", 0.5, 0.5, 0.5]], "relaxed_in": "r²SCAN", "starting_structure": "a calculated one from the Materials Project"}, "values": {"filled_shells": {"La 5d": {"electrons_per_atom": 2.1, "centre_eV": -1.7, "lower_mark_eV": -4.9, "upper_mark_eV": -0.2}, "La 4f": {"electrons_per_atom": 0.1, "centre_eV": -1.09, "lower_mark_eV": -4.3, "upper_mark_eV": -0.2}, "Ag 4d": {"electrons_per_atom": 9.8, "centre_eV": -4.78, "lower_mark_eV": -4.9, "upper_mark_eV": -4.5}, "In 5s": {"electrons_per_atom": 1.2, "centre_eV": -5.3, "lower_mark_eV": -5.9, "upper_mark_eV": -3.6}, "In 5p": {"electrons_per_atom": 2.3, "centre_eV": -1.18, "lower_mark_eV": -3.1, "upper_mark_eV": -0.2}}, "states_at_the_fermi_level_per_eV_per_atom": 0.83, "mean_states_per_eV_per_atom_in_ranges_from_the_fermi_level": {"−1.5 to 0 eV": 0.84, "−0.3 to 0 eV": 0.84, "0 to 0.3 eV": 0.84, "0 to 1.5 eV": 1.2}, "shares_at_the_fermi_level_percent": {"La 5d": 69, "In 5p": 17, "La 4f": 4, "Ag 4d": 3, "In 5s": 1, "the rest": 6}, "states_at_the_fermi_level_per_eV_per_atom_of_its_element": {"La 5d": 1.15, "La 4f": 0.074, "Ag 4d": 0.089, "In 5s": 0.025, "In 5p": 0.58}}, "ground_state": {"method": "r²SCAN", "program": "our DFT code", "energy_above_hull_meV_per_atom": 18, "magnetic_order": "ferromagnetic", "kind_of_order_is_decided_in_this_method": false}, "notes_on_the_results": {"notes": ["Within 1.5 eV of the Fermi level the density of states, per eV and atom and averaged over about 0.1 eV, is highest (2.84) at the upper end of that range. Within 1.5 eV of the Fermi level it is lowest (0.51) at +0.60 eV.", "The remaining notes are on the crystal's structure and ground state.", "The magnetic order is undecided, since the lowest states are too close to rank with confidence. DFT often gives a metal weak moments that the real one lacks, so this one's may not be real."]}, "run_times": {"this_property": ["Our DFT code, r²SCAN single point with density of states (4 atoms, 8×8×8 k-mesh, 15×15×15 k-mesh for the density of states, spin-polarised): 38 s on 4 vCPUs (AMD EPYC)."]}}